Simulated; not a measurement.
{"formula": "Cs2Cd3Te4", "space_group": "Ibam", "property": "relaxed structure and ground state", "method": {"name": "RPBE", "program": "dft", "in_general": "The crystal is relaxed with density functional theory in a plane-wave PAW code, using RPBE, a GGA functional, with spin. DFT starts from a learned potential's guess (PET-MAD or PET-OMat) where that lies near the starting structure, and from the starting structure too where the guess goes far. A few collinear magnetic orders are tried wherever a moment survives, and the relaxation keeps the starting symmetry unless such an order lowers it. All this is at 0 K, for perfectly ordered crystals, without zero-point energy, spin–orbit coupling, a Hubbard U or long-range dispersion forces.", "caveats": ["Spin–orbit coupling, which is left out, may narrow this gap. In our tests on 257 tellurides, pooled over methods from PBE and r²SCAN to hybrids and G₀W₀, it took 0.2 eV off the gap in the median, and up to 0.6."]}, "values": {"volume_Å3_per_atom": 44.24, "density_g_per_cm3": 4.64, "formation_energy_eV_per_atom": -0.756, "band_gap_eV": 1.66, "least_direct_gap_eV": 1.66, "magnetic_order": "none"}, "structure": {"cell": {"a": 7.089, "b": 13.719, "c": 16.375}, "sites": [["Cs", "8j", 0.2344, 0.3758, 0], ["Cd", "4a", 0, 0, 0.25], ["Cd", "8g", 0, 0.2742, 0.25], ["Te", "16k", 0.2202, 0.8667, 0.3525]], "relaxed_in": "RPBE", "starting_structure": "a measured one from the Crystallography Open Database", "before_relaxation": {"space_group": "Ibam", "cell": {"a": 6.667, "b": 13.01, "c": 15.39}, "sites": [["Cs", "8j", 0.2312, 0.378, 0], ["Cd", "4a", 0, 0, 0.25], ["Cd", "8g", 0, 0.2719, 0.25], ["Te", "16k", 0.2264, 0.8697, 0.3593]]}}, "measured": ["Measured at an unlisted temperature: a = 6.667 Å, b = 13.010 Å and c = 15.390 Å (Narducci and Ibers, Journal of Alloys and Compounds 306, 170, 2000; COD 1521662). The relaxed volume is 19.3% larger. In the measured cell, the relaxed fractional coordinates put every atom within 0.12 Å of its measured place."], "notes_on_the_results": {"notes": ["Relaxed Cs₂Cd₃Te₄: space group Ibam, 18 atoms in the primitive cell, 44.24 Å³ per atom, 4.64 g/cm³", "Neighbours: Cs has 8 Te at 4.11 to 4.37 Å [CsTe₈ cube]. Cd1 has 4 Te at 2.93 Å [CdTe₄ tetrahedron, angles 103 to 116°]. Cd2 has 4 Te (2 at 2.89 and 2 at 3.00 Å) [CdTe₄ tetrahedron, angles 100 to 128°]. Te has 3 Cd (1 at 2.89, 1 at 2.93 and 1 at 3.00 Å) and 4 Cs at 4.11 to 4.37 Å. The shortest Cd–Cd distance is 3.61 Å.", "Formation energy: −0.756 eV per atom, from bcc Cs (space group Im-3m), hcp Cd (space group P6_3/mmc) and trigonal Te (space group P3_121).", "Magnetism: no moments survive from a start with parallel spins.", "Band gap (RPBE): 1.66 eV, direct, at Γ. Spin–orbit coupling, which is left out, may narrow this gap. In our tests on 257 tellurides, pooled over methods from PBE and r²SCAN to hybrids and G₀W₀, it took 0.2 eV off the gap in the median, and up to 0.6."]}, "run_times": {"this_calculation": ["RPBE single point (18 atoms, 24 k-points, spin-polarised): 31 s on 4 vCPUs (AMD EPYC).", "RPBE relaxation (18 atoms, 24 k-points, 7 steps): 59 s on 4 vCPUs (Intel Xeon).", "RPBE relaxation (18 atoms, 72 k-points, 2 steps): 8 s on 16 vCPUs (AMD EPYC).", "RPBE single point with band energies (18 atoms, 24 k-points, bands at 48 k-points): 13 s on 16 vCPUs (AMD EPYC).", "RPBE single point with band energies (18 atoms, 24 k-points, bands at 16 k-points): 66 s on 4 vCPUs (Intel Xeon).", "Together these used 16 vCPU-minutes."]}}